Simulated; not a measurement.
{"series": "cyclo[CH(SiCl)CHCHCHCH]* → cyclo[CH(Si)CHCHCHCH]* + Cl*, on the clean faces of conductors", "what_changes": "the face", "about": "These values are gathered from the members' own records, and the series may have further members that aren't given here. A pair of members is compared in the methods that have both. The methods disagree on it if two put it in opposite orders, each by more than any stated margin, and it's otherwise too close to tell if one is within that margin. Signs are counted likewise. A percentage is null where the mean size is within the margin. Agreement between methods doesn't show that they're right.", "quantities": [{"quantity": "the reaction's energy, in eV", "methods_and_checks": ["Plane-wave PAW DFT. rev-vdW-DF2 made the structures and vibrations, from starts that learned potentials proposed, and r²SCAN+rVV10, optB88-vdW and RPBE are single points on those structures. optB88-vdW is close kin to rev-vdW-DF2, so their agreement shows little, and RPBE has no dispersion, so it binds large fragments too weakly. A star marks what is adsorbed. Each fragment is alone in its cell on a clean face, where a film that grows is crowded and rough. Energies are electronic, with no zero-point energy unless they say so. Against 9 binding energies of H, O and small molecules on Ru, Rh and Ir, derived from measurements, the mean absolute error was 0.33 eV (29% of the mean size) in rev-vdW-DF2, 0.49 (43%) in r²SCAN+rVV10, 0.33 (29%) in optB88-vdW and 0.29 (25%) in RPBE. In rev-vdW-DF2, all of them were too strong. RPBE's error is mostly that of NH₃ and two alkanes, which it binds too weakly or not at all. In rev-vdW-DF2, 7 differences between them of over 0.2 eV (0.61 on average) were 25% off, and 100% had the right sign. So rev-vdW-DF2 missed our pass mark (0.2 eV and 25%, with differences under 50% off and 85% right in sign). Trends between faces are barely tested. No measured case had a halogen, a precursor or a large ligand, or was on Mo or a compound."], "members": [{"member": "C49-TiSi₂(021)", "rev-vdW-DF2": -0.35, "r²SCAN+rVV10": -0.24, "optB88-vdW": -0.3, "RPBE": -0.44}, {"member": "C54-TiSi₂(111)", "rev-vdW-DF2": 0.13, "r²SCAN+rVV10": 0.17, "optB88-vdW": 0.26, "RPBE": 0.36}, {"member": "C54-TiSi₂(131)", "rev-vdW-DF2": -0.89, "r²SCAN+rVV10": -1.02, "optB88-vdW": -1.02, "RPBE": -1.33}, {"member": "CoSi(100)", "rev-vdW-DF2": 0.24, "r²SCAN+rVV10": 0.25, "optB88-vdW": 0.3, "RPBE": 0.29}, {"member": "CoSi₂(110)", "rev-vdW-DF2": 0.17, "r²SCAN+rVV10": 0.11, "optB88-vdW": 0.21, "RPBE": -0.23}, {"member": "CoSi₂(111)", "rev-vdW-DF2": 0.05, "r²SCAN+rVV10": -0.15, "optB88-vdW": 0.17, "RPBE": -0.38}, {"member": "CsCl-type RuSi(110)", "rev-vdW-DF2": 0.84, "r²SCAN+rVV10": 0.92, "optB88-vdW": 0.89, "RPBE": 1.08}, {"member": "HfSi(210)", "rev-vdW-DF2": 0.13, "r²SCAN+rVV10": 0.17, "optB88-vdW": 0.16, "RPBE": 0.05}, {"member": "IrSi(011)", "rev-vdW-DF2": 0.12, "r²SCAN+rVV10": 0.27, "optB88-vdW": -0.04, "RPBE": -0.32}, {"member": "MnP-type RhSi(011)", "rev-vdW-DF2": 0.2, "r²SCAN+rVV10": 0.26, "optB88-vdW": 0.16, "RPBE": -0.12}, {"member": "Mo₃Si(110)", "rev-vdW-DF2": 0.42, "r²SCAN+rVV10": 0.43, "optB88-vdW": 0.32, "RPBE": -0.04}, {"member": "Mo₅Si₃(110)", "rev-vdW-DF2": -0.28, "r²SCAN+rVV10": -0.25, "optB88-vdW": -0.25, "RPBE": -0.12}, {"member": "NbSi₂(10-12)", "rev-vdW-DF2": -0.65, "r²SCAN+rVV10": -0.72, "optB88-vdW": -0.6, "RPBE": -0.66}, {"member": "NiSi(010)", "rev-vdW-DF2": 0.05, "r²SCAN+rVV10": -0.01, "optB88-vdW": 0.11, "RPBE": 0.17}, {"member": "NiSi(111)", "rev-vdW-DF2": -0.59, "r²SCAN+rVV10": -0.73, "optB88-vdW": -0.63, "RPBE": -0.68}, {"member": "NiSi₂(111)", "rev-vdW-DF2": -0.05, "r²SCAN+rVV10": -0.07, "optB88-vdW": -0.06, "RPBE": -0.09}, {"member": "PtSi(011)", "rev-vdW-DF2": -0.18, "r²SCAN+rVV10": -0.22, "optB88-vdW": -0.08, "RPBE": -0.32}, {"member": "ScSi(010)", "rev-vdW-DF2": -1.9, "r²SCAN+rVV10": -2.07, "optB88-vdW": -1.96, "RPBE": -1.76}, {"member": "TaSi₂(10-12)", "rev-vdW-DF2": -0.5, "r²SCAN+rVV10": -0.53, "optB88-vdW": -0.45, "RPBE": -0.51}, {"member": "TiSi(210)", "rev-vdW-DF2": 0.19, "r²SCAN+rVV10": 0.21, "optB88-vdW": 0.22, "RPBE": 0.1}, {"member": "Ti₅Si₃(0001)", "note": "cyclo[CH(SiCl)CHCHCHCH]* has no spin in r²SCAN+rVV10, which would make the slab a stronger magnet. Its energy includes rev-vdW-DF2's change with spin less the clean slab's, of -0.04 eV. cyclo[CH(SiCl)CHCHCHCH]* had the program's warning on its electronic state: changed order, unconfirmed state. Cl* has no spin in r²SCAN+rVV10, which would make the slab a stronger magnet. Its energy includes rev-vdW-DF2's change with spin less the clean slab's, of -0.03 eV. Cl* had the program's warning on its electronic state: unconfirmed state. cyclo[CH(Si)CHCHCHCH]* has no spin in r²SCAN+rVV10, which would make the slab a stronger magnet. Its energy includes rev-vdW-DF2's change with spin less the clean slab's, of -0.02 eV. cyclo[CH(Si)CHCHCHCH]* had the program's warning on its electronic state: unconfirmed state.", "rev-vdW-DF2": -1.25, "r²SCAN+rVV10": -1.3, "optB88-vdW": -1.31, "RPBE": -1.14}, {"member": "ZrSi₂(021)", "rev-vdW-DF2": -0.8, "r²SCAN+rVV10": -0.78, "optB88-vdW": -0.77, "RPBE": -0.96}, {"member": "hexagonal MoSi₂(10-11)", "rev-vdW-DF2": -0.5, "r²SCAN+rVV10": -0.61, "optB88-vdW": -0.4, "RPBE": -0.35}, {"member": "tetragonal MoSi₂(110)", "rev-vdW-DF2": 0.22, "r²SCAN+rVV10": 0.23, "optB88-vdW": 0.1, "RPBE": -0.02}, {"member": "tetragonal MoSi₂(112)", "note": "cyclo[CH(SiCl)CHCHCHCH]* moves an atom of the slab by 0.77 Å, so it doesn't simply lie on the face as that was cut.", "rev-vdW-DF2": -0.13, "r²SCAN+rVV10": -0.18, "optB88-vdW": -0.04, "RPBE": -0.43}, {"member": "δ-Ni₂Si(100)", "rev-vdW-DF2": -0.34, "r²SCAN+rVV10": -0.45, "optB88-vdW": -0.29, "RPBE": -0.27}]}, {"quantity": "the barrier, as the rise from the reactants to the highest of them, the top and the products, in eV"}]}